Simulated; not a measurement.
{"material": "amorphous SiO₂/largely crystalline HfO₂ with an oxide layer of 50% Mg and 50% Th", "family": "dipole layers between amorphous silica and largely crystalline hafnia", "design": {"dopant": "Th", "codopant": "Mg", "share": 50}, "added_cations_1e14_per_cm2": {"Mg": 3.63, "Th": 3.63}, "method": "Learned potentials made this structure. NEP89 quenched the two films, and PET-MAD relaxed them, and then, with every mass set to 25 u, melted the middle of the stack at 5000 K, held it at 3200 K for 4.5 ps, cooled it to 1400 K in 9 ps and then to 100 K, and relaxed it. r²SCAN at 500 eV (PAW, Γ point, dipole correction) then relaxed it for up to 12 steps, towards 0.12 eV/Å. Atoms tagged 0 stayed where the potentials put them, and those tagged 2 moved as one body. The undoped stacks' and crystalline oxides' values were calculated beforehand in the DFT code, with the same PAW files. A threshold shift is the vacuum step of a blank, which is the same stack with a layer of HfO₂, less this stack's.", "check_against_measurements": "This method missed its check: for six elements, differences between mean shifts were 0.32 V off, where 0.25 was allowed and predicting no change gives 0.44. That supports a large change's direction, and not its size. The other quantities are unchecked. No measured shift was compared for Th.", "limits": "There is no silicon channel, gate metal or fixed charge, and the layer was put at the interface by hand. The potentials have no explicit long-range electrostatics. PET-MAD's energies favour large dipoles more than r²SCAN's do, so it probably exaggerates differences between layers. The slab's free faces can set its gap. The melt's height is fixed by an assumed volume for each oxide, which the added thickness mostly repeats.", "note": "This is one small glass. Its step scatters from glass to glass by 0.6 to 1.2 V, depending on the layer, so only the mean of many is a prediction. A state's shares are as the DFT code divides it among the atoms, and another division would give other shares.", "zero_of_the_shifts": "The blank only adds HfO₂ to HfO₂, which should shift nothing, yet its vacuum step lies 0.26 ± 0.05 V from that of the stack with no layer, for an unknown cause. So the zero of these shifts is unsure by about that much, and those from the blank were mostly more negative than the measured ones.", "threshold_shift_of_all_cells_V": {"mean": -0.279, "standard_error": 0.066, "cells": 128, "mean_from_the_stack_with_no_layer": -0.014}, "r2SCAN": {"vacuum_step_hafnia_less_silica_eV": -1.997, "slab_gap_eV": 3.51, "highest_filled_state_shares": {"O": 0.9, "Si": 0.02, "Hf": 0.0, "Mg": 0.0, "Th": 0.08}, "lowest_empty_state_shares": {"O": 0.44, "Si": 0.0, "Hf": 0.46, "Mg": 0.0, "Th": 0.1}, "threshold_shift_V": 0.569, "largest_force_left_eV_per_angstrom": 1.457, "dopants": {"Mg": {"effective_coordination_number": 4.23, "oxygen_bond_angstrom": 2.009, "share_of_its_oxygens_on_Si": 0.56, "share_of_its_oxygens_on_Hf": 0.5}, "Th": {"effective_coordination_number": 5.3, "oxygen_bond_angstrom": 2.318, "share_of_its_oxygens_on_Si": 0.52, "share_of_its_oxygens_on_Hf": 0.52}}, "Si_O_Si_bridges": 40, "oxygens_on_one_Si": 16, "O_O_bonds": 0}, "structure_from_the_learned_potentials": {"cell_angstrom": [10.5, 10.5, 29.0], "elements": "O Si Si Si O O O Si O O O Si Si O Si O Si Si Si O Si O O Si O O O Si Si O O O O O Si O O Si O O Si O O O O Si O O Si O O O O Si O Si O O O Si Si O O Si O O O O O O O O O O O O O O O Hf O O O Hf O O O Hf O O Hf O Hf O O O O Hf O O O Hf O O Hf O O Hf Hf Hf O O O Hf O Hf O O O O O Hf Hf Hf Hf O O O Hf Hf O O Hf O O O Hf Hf Hf O Hf O O O O O O O O O O Mg O O Mg Mg O Mg Th O Th O Th Th", "tags": "00111100000110111001000110100110001110100111110011010100111110001101111012212111111212121221211121122221122121122121221212122111122212221121222111111111111111111111", "positions_angstrom": [[3.377, 3.662, 5.924], [4.443, 4.417, 6.908], [7.335, 6.733, 8.991], [5.208, 10.156, 14.893], [8.035, 4.215, 14.598], [1.129, 2.402, 12.319], [4.053, 10.207, 8.373], [3.452, 9.07, 7.37], [10.32, 10.194, 5.738], [0.429, 7.787, 7.021], [9.6, 4.135, 7.235], [3.794, 9.915, 12.165], [5.139, 0.315, 9.438], [0.727, 4.237, 5.28], [7.357, 3.532, 13.248], [5.297, 1.937, 9.439], [0.587, 7.112, 11.468], [1.226, 7.245, 8.369], [0.24, 4.218, 8.354], [8.664, 1.34, 15.956], [5.361, 7.169, 6.852], [0.87, 9.965, 8.192], [9.397, 2.346, 5.247], [7.27, 5.395, 15.517], [0.741, 1.28, 10.035], [4.699, 8.564, 6.466], [10.349, 9.759, 17.19], [9.644, 3.925, 5.648], [10.428, 0.563, 8.868], [1.776, 6.246, 12.172], [9.11, 10.474, 9.512], [4.219, 6.012, 6.785], [7.773, 5.666, 7.88], [6.551, 6.678, 5.86], [1.849, 1.568, 11.151], [7.626, 1.944, 13.546], [9.309, 10.272, 13.911], [0.819, 9.331, 6.692], [2.283, 0.181, 11.989], [2.749, 7.837, 8.207], [1.814, 3.294, 6.127], [8.208, 8.056, 9.281], [10.355, 4.58, 18.198], [3.572, 8.354, 12.25], [7.558, 5.705, 10.243], [1.545, 2.85, 13.816], [6.019, 4.172, 6.515], [0.948, 5.666, 8.465], [7.866, 9.543, 9.899], [6.572, 10.156, 9.134], [9.992, 1.498, 7.614], [0.084, 8.389, 12.317], [1.41, 1.772, 5.716], [4.308, 3.195, 9.832], [2.364, 9.515, 6.242], [7.235, 5.285, 6.37], [3.013, 2.376, 10.424], [4.45, 0.064, 13.507], [0.833, 7.625, 9.922], [8.154, 0.73, 14.499], [8.875, 4.923, 10.828], [4.112, 3.984, 8.432], [5.928, 7.349, 8.38], [10.37, 1.303, 6.033], [9.888, 4.116, 9.778], [4.857, 8.609, 15.212], [1.483, 3.366, 7.725], [7.712, 9.474, 11.477], [4.648, 10.394, 10.906], [8.248, 3.91, 11.933], [4.636, 4.374, 10.857], [8.346, 4.826, 5.254], [6.862, 10.194, 14.678], [3.391, 5.414, 21.936], [10.389, 0.164, 21.933], [8.797, 1.444, 19.972], [6.889, 7.942, 21.746], [5.174, 1.838, 20.062], [6.936, 6.943, 18.133], [1.937, 5.176, 18.033], [1.666, 6.806, 19.788], [1.555, 1.595, 20.164], [9.621, 7.392, 14.725], [10.39, 3.94, 23.321], [9.997, 7.159, 18.01], [8.638, 2.647, 23.693], [0.451, 4.038, 14.192], [1.64, 1.277, 22.215], [6.692, 4.339, 18.748], [5.139, 7.899, 23.701], [3.391, 3.939, 23.318], [8.425, 5.203, 16.674], [5.142, 1.276, 22.215], [3.571, 6.688, 17.686], [8.633, 6.894, 20.186], [3.637, 6.148, 14.475], [3.388, 2.688, 21.732], [8.864, 0.496, 18.002], [3.33, 1.336, 18.188], [1.644, 5.087, 23.752], [3.39, 0.161, 21.93], [8.64, 6.532, 22.233], [1.639, 2.646, 23.686], [1.718, 4.063, 19.757], [3.245, 7.694, 15.807], [8.64, 10.343, 23.749], [10.391, 5.416, 21.94], [6.771, 8.214, 19.652], [10.389, 9.196, 23.328], [0.109, 7.93, 16.203], [8.727, 3.971, 19.974], [5.14, 2.646, 23.687], [10.382, 2.692, 21.734], [0.009, 2.969, 19.68], [5.14, 5.086, 23.751], [8.576, 5.551, 18.67], [10.381, 7.943, 21.746], [8.637, 7.9, 23.708], [3.845, 4.256, 18.5], [6.889, 2.69, 21.733], [6.983, 1.247, 18.125], [8.639, 1.28, 22.218], [7.062, 2.614, 19.658], [5.142, 6.528, 22.229], [6.891, 3.939, 23.321], [5.105, 6.756, 20.007], [1.549, 9.339, 19.628], [10.393, 1.856, 17.912], [3.204, 8.226, 19.365], [3.39, 9.195, 23.324], [6.892, 5.415, 21.938], [1.641, 10.342, 23.746], [10.401, 8.257, 19.637], [5.139, 10.342, 23.747], [1.637, 7.9, 23.7], [8.642, 5.088, 23.753], [5.297, 5.633, 18.174], [3.248, 2.647, 19.664], [6.89, 9.194, 23.327], [2.932, 9.026, 17.458], [1.64, 6.529, 22.229], [6.891, 0.162, 21.933], [3.388, 7.94, 21.744], [8.52, 9.329, 19.208], [6.262, 7.162, 12.188], [7.104, 6.749, 14.749], [5.856, 4.099, 13.341], [1.683, 8.996, 15.15], [5.799, 4.977, 16.198], [2.933, 3.625, 13.912], [1.711, 3.706, 16.741], [5.119, 0.497, 18.057], [5.154, 9.301, 19.2], [1.476, 6.429, 16.155], [0.709, 9.868, 13.403], [4.526, 4.297, 14.765], [4.642, 0.552, 16.102], [1.765, 5.528, 14.046], [8.138, 8.054, 13.124], [9.7, 6.142, 11.557], [4.432, 6.212, 12.147], [1.243, 1.59, 14.834], [10.018, 3.454, 16.114], [1.95, 0.471, 16.777]]}, "structure_after_r2SCAN": {"cell_angstrom": [10.5, 10.5, 29.0], "elements": "O Si Si Si O O O Si O O O Si Si O Si O Si Si Si O Si O O Si O O O Si Si O O O O O Si O O Si O O Si O O O O Si O O Si O O O O Si O Si O O O Si Si O O Si O O O O O O O O O O O O O O O Hf O O O Hf O O O Hf O O Hf O Hf O O O O Hf O O O Hf O O Hf O O Hf Hf Hf O O O Hf O Hf O O O O O Hf Hf Hf Hf O O O Hf Hf O O Hf O O O Hf Hf Hf O Hf O O O O O O O O O O Mg O O Mg Mg O Mg Th O Th O Th Th", "tags": "00111100000110111001000110100110001110100111110011010100111110001101111012212111111212121221211121122221122121122121221212122111122212221121222111111111111111111111", "positions_angstrom": [[3.377, 3.662, 5.924], [4.443, 4.417, 6.908], [7.33, 6.735, 9.006], [5.481, 10.379, 14.775], [8.055, 4.137, 14.532], [1.134, 2.429, 12.268], [4.053, 10.207, 8.373], [3.452, 9.07, 7.37], [10.32, 10.194, 5.738], [0.429, 7.787, 7.021], [9.6, 4.135, 7.235], [3.838, 9.965, 12.265], [5.109, 0.25, 9.473], [0.727, 4.237, 5.28], [7.354, 3.53, 13.151], [5.249, 1.868, 9.55], [0.631, 7.088, 11.423], [1.226, 7.245, 8.369], [0.24, 4.218, 8.354], [8.865, 1.479, 15.701], [5.361, 7.169, 6.852], [0.87, 9.965, 8.192], [9.397, 2.346, 5.247], [7.343, 5.478, 15.217], [0.764, 1.242, 10.04], [4.699, 8.564, 6.466], [10.505, 10.003, 17.192], [9.644, 3.925, 5.648], [10.428, 0.563, 8.868], [1.9, 6.333, 12.075], [9.091, 10.482, 9.44], [4.219, 6.012, 6.785], [7.773, 5.666, 7.88], [6.551, 6.678, 5.86], [1.88, 1.615, 11.113], [7.611, 1.957, 13.355], [9.485, 10.505, 13.576], [0.819, 9.331, 6.692], [2.356, 0.25, 11.984], [2.749, 7.837, 8.207], [1.814, 3.294, 6.127], [8.167, 8.069, 9.391], [10.484, 4.93, 17.814], [3.508, 8.509, 12.75], [7.583, 5.691, 10.236], [1.604, 3.071, 13.662], [6.019, 4.172, 6.515], [0.948, 5.666, 8.465], [7.824, 9.616, 9.867], [6.534, 10.15, 9.066], [9.992, 1.498, 7.614], [0.089, 8.322, 12.329], [1.41, 1.772, 5.716], [4.348, 3.212, 9.834], [2.364, 9.515, 6.242], [7.235, 5.285, 6.37], [2.999, 2.493, 10.434], [4.659, 0.258, 13.405], [0.825, 7.664, 9.904], [8.336, 0.837, 14.268], [8.913, 4.915, 10.787], [4.112, 3.984, 8.432], [5.928, 7.349, 8.38], [10.37, 1.303, 6.033], [9.902, 4.072, 9.766], [5.134, 8.852, 15.187], [1.483, 3.366, 7.725], [7.674, 9.766, 11.436], [4.617, 10.148, 10.884], [8.273, 3.93, 11.887], [4.834, 4.38, 10.799], [8.346, 4.826, 5.254], [7.098, 10.283, 14.513], [3.567, 5.932, 21.598], [10.566, 0.681, 21.594], [8.959, 1.914, 19.682], [7.065, 8.459, 21.407], [5.348, 2.308, 19.745], [7.096, 7.389, 17.781], [2.071, 5.63, 17.653], [1.829, 7.326, 19.529], [1.734, 2.065, 19.81], [9.183, 8.06, 14.909], [10.567, 4.458, 22.983], [10.267, 7.467, 17.748], [8.815, 3.164, 23.355], [0.514, 4.298, 13.906], [1.816, 1.794, 21.877], [6.813, 4.868, 18.524], [5.315, 8.416, 23.363], [3.567, 4.456, 22.98], [8.537, 5.584, 16.32], [5.318, 1.794, 21.877], [3.657, 7.088, 17.312], [8.794, 7.352, 19.845], [3.817, 6.304, 14.351], [3.565, 3.205, 21.394], [8.976, 0.902, 17.777], [3.542, 1.862, 17.82], [1.82, 5.604, 23.414], [3.566, 0.678, 21.591], [8.816, 7.05, 21.894], [1.815, 3.164, 23.348], [1.866, 4.541, 19.399], [3.359, 8.083, 15.275], [8.816, 10.861, 23.411], [10.567, 5.934, 21.602], [6.925, 8.648, 19.304], [10.565, 9.714, 22.99], [0.19, 8.319, 15.932], [8.901, 4.439, 19.642], [5.316, 3.163, 23.349], [10.559, 3.209, 21.396], [0.18, 3.425, 19.342], [5.317, 5.603, 23.413], [8.737, 6.003, 18.327], [10.557, 8.461, 21.408], [8.814, 8.418, 23.369], [4.006, 4.72, 18.177], [7.065, 3.207, 21.395], [7.169, 1.788, 17.825], [8.816, 1.797, 21.88], [7.224, 3.129, 19.343], [5.318, 7.046, 21.891], [7.068, 4.456, 22.982], [5.246, 7.233, 19.664], [1.801, 9.839, 19.227], [10.54, 2.214, 17.629], [3.408, 8.67, 18.961], [3.566, 9.712, 22.986], [7.068, 5.932, 21.599], [1.817, 10.859, 23.408], [10.641, 8.734, 19.263], [5.315, 10.859, 23.409], [1.814, 8.418, 23.361], [8.818, 5.605, 23.415], [5.414, 6.115, 17.814], [3.429, 3.136, 19.314], [7.066, 9.712, 22.989], [3.109, 9.39, 17.049], [1.816, 7.047, 21.891], [7.067, 0.679, 21.594], [3.564, 8.457, 21.406], [8.62, 9.773, 18.94], [6.139, 7.56, 11.787], [7.128, 6.551, 14.087], [5.858, 4.086, 13.313], [1.682, 9.426, 14.894], [5.913, 5.204, 15.985], [3.018, 3.791, 13.724], [1.927, 4.211, 16.356], [5.319, 1.001, 17.808], [5.318, 9.76, 18.854], [1.529, 6.825, 15.674], [0.802, 9.937, 13.149], [4.534, 4.383, 14.761], [5.064, 0.926, 15.885], [1.922, 5.704, 13.984], [8.149, 8.203, 12.891], [9.783, 6.098, 11.496], [4.654, 6.195, 12.127], [1.28, 1.988, 14.851], [10.137, 3.753, 15.834], [1.982, 0.767, 16.73]]}, "run_times": ["melt and quench of 2 cells with the learned potential PET-MAD, 64 runs (164 atoms): 2,047 to 6,307 s each on 4 vCPUs (AMD EPYC, Intel Xeon).", "r²SCAN relaxation, 128 runs (164 atoms): 174 to 1,179 s each on 16 vCPUs (AMD EPYC, Intel Xeon).", "HSE06 single point, 4 runs (164 atoms): 700 to 747 s each on 16 vCPUs (AMD EPYC)."]}